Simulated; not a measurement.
{"formula": "ZrCoIn5", "space_group": "P4/mmm", "property": "optical response and colour of a metal", "method": {"name": "r²SCAN", "program": "dft", "known_error": "In our tests on 21 metals, its reflectance near 633 nm missed the measured one by 4 percentage points in the median, but by 19 to 28 in copper, TiN and AuAl₂, and in an earlier test by 38 in VN."}, "notes": ["The spectrum is that of independent particles, without local fields or spin–orbit coupling. The free electrons' damping isn't calculated, but taken as 0.1 eV. The transitions between bands are smeared by 0.1 eV, and their lifetimes, which would smooth peaks and dips, are left out.", "A reflectance is a flat surface's at normal incidence, and the colour is that of its mirror reflection in daylight. They and ε are means over polarisations. The film is free-standing and has that mean ε, and the sunlight is AM1.5G. The sphere is far smaller than the wavelength, and a value for a range is a mean over photon energy. The dip is the lowest clear local minimum from 390 to 750 nm, and its place is only rough.", "The lowest plasmon is taken as the first energy at which ε₁ rises through zero with an ε₂ under 2, or under 5 if that zero is sharp. The strongest peak of energy loss can lie far higher. Over 8 eV ε₁ often grazes zero, so the plasmon can be many eV wide, and another zero could have counted. Its energy hasn't been tested against measurement.", "The remaining notes are on the crystal's structure and ground state.", "r²SCAN puts the magnetic metals Cr, Fe and Co too low in energy beside many of their compounds, so one that has been made can seem unstable, most of all where that element is among its competing phases."], "structure": {"cell": {"a": 4.463, "c": 7.311}, "sites": [["Zr", "1a", 0, 0, 0], ["Co", "1b", 0, 0, 0.5], ["In", "1c", 0.5, 0.5, 0], ["In", "4i", 0, 0.5, 0.3024]], "relaxed_in": "r²SCAN", "starting_structure": "a calculated one from the Open Quantum Materials Database"}, "values": {"unscreened_plasma_energy_of_free_electrons_eV": 4.4, "least_unscreened_plasma_energy_over_polarisations_eV": 3.25, "polarisation_of_plasmon_and_onset": "across c", "lowest_plasmon_eV": 12.84, "interband_onset_eV": null, "reflectance_percent": {"450 nm": 58, "550 nm": 56, "633 nm": 50, "650 nm": 50}, "permittivity_at_633_nm": {"ε1": 9.1, "ε2": 22}, "dip_in_reflectance": {"wavelength_nm": 660, "reflectance_percent": 50}, "interband_ε2": {"0.5 eV": 23, "0.75 eV": 25, "1 eV": 27, "1.25 eV": 27, "1.5 eV": 24, "2 eV": 22, "3 eV": 18, "5 eV": 11}, "colour_CIELAB": {"L*": 79, "a*": -3, "b*": -2, "C*": 4}, "sunlight_absorbed_by_an_opaque_piece_percent": 44, "daylight_through_a_10_nm_film_percent": 17, "width_of_hyperbolic_range_eV": 0.0, "absorption_of_a_small_sphere_in_water_um2_per_um3": {"400 to 700 nm": 11, "700 to 1350 nm": 5.4}, "mean_interband_ε2_from_800_to_2500_nm": 26}, "ground_state": {"method": "r²SCAN", "program": "dft", "energy_above_hull_meV_per_atom": 42, "magnetic_order": "none"}, "notes_on_the_results": {"notes": ["The free electrons' plasma energy is 4.40 eV (4.9 across c and 3.2 along c). The plasmon is given for light polarised across c, where the crystal conducts best. That polarisation's ε₁ first rises through zero at 1.39 eV, but with an ε₂ of 20 that is too damped to count as a plasmon. The lowest zero that is sharp, or has little loss, is the plasmon at 12.84 eV.", "Up to 8 eV, the mean ε₂ of the transitions between bands has local peaks of 28 at 1.3 eV and 27 at 2.2 eV. For light polarised across c, the ε₂ of the transitions between bands is already over 1 at 0.3 eV, the lowest energy that is looked at, so no onset is given. A clear window, in which it stays under 1 just above the plasmon, is looked for only where the plasmon lies under 5 eV.", "At 633 nm, by axis, ε is 11 + 18i across c and 4.7 + 30i along c. Depending on the polarisation, it reflects 46% across c and 58% along c, a contrast of 12 points.", "The absorption of a small sphere of it in water has no strong, clear peak between 0.5 and 5 eV, but rises to 46 μm² per μm³ by 5 eV. The sphere's plasmon needs ε₁ near −3.5 and a small ε₂.", "From 0.51 eV to 1.38 eV, ε₁ is negative for one polarisation and positive for another, and that is the widest of several such stretches. But to count as hyperbolic it has to be larger in size than ε₂ in both, and no such range is 0.05 eV wide. Within that stretch it comes nearest at 0.74 eV, where ε is −15 + 28i across c and 17 + 33i along c."]}, "run_times": {"this_property": ["r²SCAN single point with independent-particle optics (7 atoms, 392 k-points, 196-point k-mesh for the optics, 100 bands, k·p interpolation between the k-points): 49 s on 4 vCPUs (AMD EPYC)."]}}